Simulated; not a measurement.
{"title": "A matched pair for the selective deposition of HfO₂: Hf(NMe₂)₄, with SiMe₃(NMe₂) as the inhibitor, on O-covered Ru and on HfO₂", "precursor": "Hf(NMe₂)₄ [tetrakis(dimethylamido)hafnium]", "inhibitor": "SiMe₃(NMe₂) [(dimethylamino)trimethylsilane]", "co-reactant": "H₂O [water]", "series": ["Selective deposition: Hf(NMe₂)₄ [tetrakis(dimethylamido)hafnium], after SiMe₃(NMe₂) [(dimethylamino)trimethylsilane], on two surfaces. The first is each member in turn, and the second is amorphous HfO₂ with 6.7 OH per nm²"], "method": "Plane-wave PAW DFT, on periodic slabs. Learned potentials quenched any glass and proposed the poses and paths, and r²SCAN+rVV10 refined the lowest, so it gives the structures, bond lengths and charges. The other functionals' energies are single points on those structures, with hybrids only where the slab has a gap. A lower pose or path may exist, and only a few sorts of first reaction were searched. On a layer those were up to three sorts at what is left of the surface, and one attack on the inhibitor.", "known_errors": "Such calculations failed our test of whether they predict a measured selectivity. A kinetic rule, which we fixed beforehand, turned their energies into a call of growth on one surface, on the other, or with no selectivity. It was right for 22 of 50 published cases (44%), where always saying “no selectivity” is right for 25. Of the 25 selective cases it got 6 and had 3 backwards, and it called 9 of the other 25 selective. Where all the functionals agreed it was right for 19 of 38. On 24 further cases it got 11, as does that same guess. This tests the slabs, the energies and that rule together, and says nothing of any one energy's accuracy. The simpler comparisons of rates that are given here weren't tested themselves, and neither they nor the methods' agreement should be read as a forecast of whether or where a film grows. Each surface is one small, ideal patch, which is taken to stay as it is. A rate is that of the most reactive site that was found, however scarce, so a face with few such sites can seem as reactive as one with many. Steps, grain boundaries, dirt, later reactions, the precursor's decomposition in the gas and the growth of nuclei are left out, so a ratio of first steps' rates isn't a film's selectivity. This method's transition states missed our check against measurements: r²SCAN+rVV10 put 18 of 19, mostly of small molecules on silicon and metals, lower against the gas than experiments do, and was off by 0.38 eV on average (76% of their mean size, or 3.7 decades in a rate at 250 °C), and rev-vdW-DF2 by 0.30 eV (59%). A second check judged r²SCAN+rVV10's mean errors by pass marks that we fixed beforehand. Its measurements are mostly of small molecules, and its desorptions mostly of weakly bound ones, near 200 K. The 55 free-energy barriers to desorption from metals were 22% off, mostly too high, which passes, but is no better than guessing one value for all (rev-vdW-DF2 was 30% off, mostly too low, and misses). Without Au and Ag r²SCAN+rVV10's error is 32%, which would miss. The 31 on bare oxides and graphite were 18% off, which passes (rev-vdW-DF2 was 29% off, and misses). The 20 prefactors of desorption were 1.5 decades off, mostly too high, which only just passes, but is no better than guessing one value for all. The 16 free-energy barriers to a first reaction on metals were 26% off, mostly too low, which misses (rev-vdW-DF2 was 26% off, mostly too low, and misses). The 14 free-energy barriers to a layer's decomposition on metals were 51% off, mostly too high, which misses, and is no better than guessing one value for all (rev-vdW-DF2 was 50% off, and misses). The worst was four times too high, in a perfect layer that left its fragments no free site, and 3 more layers gave no value. The 10 chances that a precursor reacts at a collision were 4.2 decades off, too high in 8, which misses, and is no better than guessing one value for all (rev-vdW-DF2 was 4.0 decades off, too high in 8, and misses). About half of those references are our estimates from the dose that saturates a face, whereas the calculation is for its best site. The 12 chances that H₂ or CH₄ reacts at a collision with a metal were 1.6 decades off, too high in 12, which passes (rev-vdW-DF2 was 1.0 decades off, too high in 10, and passes). The 43 full layers' densities were 27% off, which misses. On metals the outcome was right for 42 of 43 molecules that react on heating, and 18 of 27 that leave whole, which misses. Another 5 of its slowest cases hadn't ended. No rate was checked for a precursor of Mo, Ru or Hf, on a native oxide, or for any precursor on a layer.", "definitions": "Energies are electronic ones, in eV, with no zero-point term. A binding energy, a top and a reaction energy count from the surface and the molecule apart, and are negative where they lie lower. A reaction's top is its highest saddle, or what stands in for one, and its products may lie higher still. Its barrier is that top above the whole molecule's bound state, as it's given. No barrier was searched between that state and the gas or a path's start, so the desorption barrier is taken as the binding's size. A reaction's values are those of the site where its path was followed, and its product may lie lower at another. A table of the fastest reaction's rates takes each method's own fastest at each temperature. But on a layer each reaction's way in from the gas was followed too, and gives the top where it's the harder step. A layer's loss counts from the intact layer, with any co-reactant apart. It's that of one of the better-held molecules, so a weaker one may go sooner, and the last ones later. A method that has no value for it is given r²SCAN+rVV10's in the fates. Those and the uptakes are a freshly dosed layer's, before any co-reactant. A star marks what is bound to the surface, and ·H a molecule or ligand that has taken up a hydrogen.", "rates": {"about": "Rates are by transition-state theory, from each named method's energies on r²SCAN+rVV10's structures, with a value for each temperature. The spread is the range of the methods' logarithms. rev-vdW-DF2 and optB88-vdW are close kin, so their agreement shows little. Gases are ideal, with their translation, rigid rotation, symmetry number and spin. Calculated vibrations are r²SCAN+rVV10's harmonic ones, of the whole molecule and of the surface's light atoms that it engages. A small imaginary one counts as real, and any under 50 cm⁻¹ is raised to that. Estimated vibrations come from a rule of ours, which turns a gas's rigid motions into soft vibrations and is fitted to calculated ones, so their prefactors are only typical ones. On 919 calculated states, most of them outside that fit, it misses the free energy's thermal part by 12% on average (about 13-fold in a rate at 280 °C), and by far more with bulky ligands, so it's shifted to match a like calculated state where there is one. For a bulky precursor that is bonded or reacting on an insulator's layer, that shift instead comes from fits of ours to how tightly its structure is held, made on about 4,000 calculated states. With each face left out in turn, they miss those states' thermal part by 5% on average (about threefold in a rate at 250 °C). They're less sure in the most crowded states, and at a top that is no saddle. On a conductor's layer the same fits are used, and are less sure, since they were made on insulators. They're corrected there by half of their mean miss on the clean face, for that precursor or else for others. Every site is taken to cover 0.2 nm², to match the calculated one, to ignore its neighbours and to trap each molecule that strikes it while it's empty. Desorption follows from that by detailed balance. “At once” marks a constant over kT/h, about 10¹³ s⁻¹, where this theory fails and no spread is given. A reaction's rate is how fast an unreacted site is converted for good, if that were its only reaction. A product can fall back until its by-product leaves, or until a further step uses it up, which is assumed to take a second. Only the time that a site spends unreacted is counted, so a rate can exceed that step's. A layer's group that leaves as a molecule counts as lost only once it's in the gas. An H atom that splits off an arriving molecule on a metal is assumed not to return. The rate includes the wait for a molecule, so it can't exceed the collisions, and methods that all reach that limit may still differ on the barrier. Tunnelling, other conformers and a weakly bound molecule's free gliding are left out, so the spread isn't the whole error. These are single steps on an ideal face, and not rates of growth.", "celsius": [150, 250, 350], "pressures_Pa": {"precursor": 10, "inhibitor": 100, "co-reactant": 100}}, "surfaces": {"O-covered Ru": {"is": "Ru(0001), with a quarter layer of O in hcp hollows (2×2)", "work_function_eV": {"r²SCAN+rVV10": 5.29}}, "HfO₂": {"is": "amorphous HfO₂ with 6.7 OH per nm²", "note": "This is one patch of 1.2 nm² of one glass, whose sites differ from each other and from other patches'.", "slab's_band_edges_from_the_vacuum_eV": {"r²SCAN+rVV10": {"highest_filled": -5.69, "lowest_empty": -1.4}, "HSE06-D3(BJ)": {"highest_filled": -6.39, "lowest_empty": -1.07}}}}, "precursor_on_the_clean_surfaces": {"O-covered Ru": {"doubts": ["Some of these results are doubtful; see the notes after them."], "whole_molecule": {"held_by": "1 bond between its Hf and the face's O, 1 bond between its Hf and the face's Ru and 2 bonds between its N and the face's Ru", "shortest_distances_Å": {"its Hf to the face's O": 2.18, "its Hf to the face's Ru": 2.84, "its N to the face's Ru": 2.25}, "its_most_stretched_bond": "Hf–N, by 17%", "bader_charge_of_the_bound_molecule_e": 0.32, "binding_energy_eV": {"r²SCAN+rVV10": -3.22, "rev-vdW-DF2": -2.64, "optB88-vdW": -2.86, "spread": "0.58 eV (18%)"}, "vibrations": "calculated", "desorption": {"log10_rate_constant_per_second": {"r²SCAN+rVV10": [-12.9, -5.9, -1.1], "rev-vdW-DF2": [-6.0, -0.2, 3.6], "optB88-vdW": [-8.7, -2.4, 1.8], "spread": [6.9, 5.7, 4.7]}}}, "fastest_reaction_by_r²SCAN+rVV10_at_250_C": {"equation": "Hf(NMe₂)₄ → C₈H₂₃HfN₄* + H*, by C–H scission, on the face's metal atoms", "doubts": ["Some of these results are doubtful; see the notes after them."], "sort": "scission of one of its C–H bonds on the face's metal atoms", "lengths_at_its_top_Å": {"C–H, parting": 2.26}, "bader_charge_of_the_gas's_atoms_at_its_end_e": 0.48, "vibrations": "calculated and estimated", "notes_on_the_results": {"doubts": ["By r²SCAN+rVV10 at 250 °C its H could return within a second, so its rate holds only if that H is carried off.", "On its path the molecule comes near its periodic image, so the values include that contact."]}}, "other_reactions": [{"equation": "Hf(NMe₂)₄ → Hf(NMe₂)₃* + NMe₂*", "doubts": ["Its top is the highest structure on the lowest way through all that DFT's search calculated, and may be no true saddle.", "Some of these results are doubtful; see the notes after them."], "notes_on_the_results": {"doubts": ["At 250 °C its product mostly falls back.", "On its path the molecule comes near its periodic image, so the values include that contact.", "Its reaction energy is that of a lower form of the product, to which no way was calculated."]}}], "notes_on_the_results": {"doubts": ["The bound molecule comes within 2.5 Å of its periodic image, so its energy includes that contact."]}}, "HfO₂": {"cell": "1.19 nm², 105 atoms before the gas, 1×1 k-points and 540 eV", "doubts": ["Some of these results are doubtful; see the notes after them."], "whole_molecule": {"held_by": "1 bond between its Hf and the face's O, 1 bond between its N and the face's Hf and 1 hydrogen bond between its N and the face's H", "shortest_distances_Å": {"its Hf to the face's O": 2.13, "its N to the face's Hf": 2.33, "its N to the face's H": 1.88}, "its_most_stretched_bond": "Hf–N, by 11%", "bader_charge_of_the_bound_molecule_e": 0.07, "binding_energy_eV": {"r²SCAN+rVV10": -2.19, "rev-vdW-DF2": -1.83, "optB88-vdW": -2.14, "HSE06-D3(BJ)": -2.18, "ωB97M-V": -2.24, "spread": "0.41 eV (19%)"}, "vibrations": "calculated", "desorption": {"log10_rate_constant_per_second": {"r²SCAN+rVV10": [-2.5, 2.2, 5.5], "rev-vdW-DF2": [1.7, 5.7, 8.3], "optB88-vdW": [-1.9, 2.7, 5.9], "HSE06-D3(BJ)": [-2.4, 2.3, 5.5], "ωB97M-V": [-3.2, 1.7, 5.0], "spread": [4.9, 4.0, 3.3]}}}, "fastest_reaction_by_r²SCAN+rVV10_at_250_C": {"equation": "O–H* + Hf(NMe₂)₄ → O–Hf(NMe₂)₃* + HNMe₂", "doubts": ["Some of these results are doubtful; see the notes after them."], "sort": "exchange of its NMe₂ with the face's O–H", "lengths_at_its_top_Å": {"O–H, parting": 1.1, "H–N, forming": 1.5, "Hf–O, forming": 2.56}, "desorption_barrier_of_the_by_product_eV": {"r²SCAN+rVV10": 1.08, "rev-vdW-DF2": 0.94, "optB88-vdW": 1.08, "HSE06-D3(BJ)": 0.92, "ωB97M-V": 1.17, "spread": "0.25 eV (23%)"}, "vibrations": "calculated and estimated", "notes_on_the_results": {"doubts": ["Another proposed path, which might be lower, came to nothing in DFT."]}}, "other_reactions": [{"equation": "Hf(NMe₂)₄ → HfC₈H₂₄N₄(H)*, with what it took from the face in brackets", "no_result": "DFT followed it, but its top, its product or its rate was unsound, so its values are left out. As calculated it wasn't clearly faster than those that are given, though it might be."}, {"equation": "Hf(NMe₂)₄ → Hf(NMe₂)₃* + NMe₂*", "no_result": "DFT followed it, but its top, its product or its rate was unsound, so its values are left out. As calculated it wasn't clearly faster than those that are given, though it might be."}], "notes_on_the_results": {"doubts": ["The face has rearranged under the bound molecule, in that 1 of its Hf–O bonds parted. The binding includes that, and no barrier to it was searched for."]}}}, "inhibitor_on_the_clean_surfaces": {"O-covered Ru": {"whole_molecule": {"held_by": "no bond or hydrogen bond, going by distances", "shortest_distances_Å": {"its H to the face's Ru": 2.05}, "bader_charge_of_the_bound_molecule_e": 0.13, "binding_energy_eV": {"r²SCAN+rVV10": -1.21, "rev-vdW-DF2": -0.91, "optB88-vdW": -1.03, "spread": "0.30 eV (25%)"}, "vibrations": "calculated", "desorption": {"log10_prefactor_per_second_at_250_C": 18.6, "log10_rate_constant_per_second": {"r²SCAN+rVV10": [5.0, 7.7, 9.4], "rev-vdW-DF2": [8.6, 10.6, 11.8], "optB88-vdW": [7.1, 9.3, 10.8], "spread": [3.6, 2.9, 2.4]}}}, "fastest_reaction_by_r²SCAN+rVV10_at_250_C": {"equation": "SiMe₃(NMe₂) → C₅H₁₄NSi* + H*, by C–H scission, on the face's metal atoms", "doubts": ["Some of these results are doubtful; see the notes after them."], "sort": "scission of one of its C–H bonds on the face's metal atoms", "lengths_at_its_top_Å": {"C–H, parting": 1.75}, "bader_charge_of_the_gas's_atoms_at_its_end_e": -0.01, "vibrations": "calculated", "log10_prefactor_per_second_at_250_C": 13.9, "notes_on_the_results": {"doubts": ["By r²SCAN+rVV10 at 250 °C its H could return within a second, so its rate holds only if that H is carried off."]}}, "other_reactions": [{"equation": "SiMe₃(NMe₂) → SiMe₃* + NMe₂*", "doubts": ["Some of these results are doubtful; see the notes after them."], "notes_on_the_results": {"doubts": ["A stretch of its way has no located saddle, and a higher one may lie there.", "Its reaction energy is that of a lower form of the product, to which no way was calculated."]}}]}, "HfO₂": {"cell": "1.19 nm², 105 atoms before the gas, 1×1 k-points and 540 eV", "whole_molecule": {"held_by": "1 bond between its N and the face's Hf", "shortest_distances_Å": {"its N to the face's Hf": 2.73}, "its_most_stretched_bond": "Si–N, by 4%", "bader_charge_of_the_bound_molecule_e": 0.02, "binding_energy_eV": {"r²SCAN+rVV10": -1.17, "rev-vdW-DF2": -0.89, "optB88-vdW": -1.18, "HSE06-D3(BJ)": -1.27, "ωB97M-V": -1.31, "spread": "0.42 eV (36%)"}, "vibrations": "calculated", "desorption": {"log10_prefactor_per_second_at_250_C": 19.3, "log10_rate_constant_per_second": {"r²SCAN+rVV10": [6.9, 9.3, 10.9], "rev-vdW-DF2": [10.4, 12.1, "at once"], "optB88-vdW": [6.9, 9.3, 10.9], "HSE06-D3(BJ)": [5.8, 8.4, 10.1], "ωB97M-V": [5.3, 8.0, 9.8], "spread": [5.1, 4.1, null]}}}, "fastest_reaction_by_r²SCAN+rVV10_at_250_C": {"equation": "O–H* + SiMe₃(NMe₂) → O–SiMe₃* + HNMe₂", "sort": "exchange of its NMe₂ with the face's O–H", "lengths_at_its_top_Å": {"O–H, parting": 1.67, "H–N, forming": 1.04, "Si–O, forming": 1.85}, "reaction_energy_with_the_by_product_in_the_gas_eV": {"r²SCAN+rVV10": -0.96, "optB88-vdW": -0.94, "HSE06-D3(BJ)": -1.02, "ωB97M-V": -0.95}, "desorption_barrier_of_the_by_product_eV": {"r²SCAN+rVV10": 0.95, "rev-vdW-DF2": 0.84, "optB88-vdW": 1.01, "HSE06-D3(BJ)": 0.97, "ωB97M-V": 0.93, "spread": "0.17 eV (18%)"}, "vibrations": "calculated", "log10_prefactor_per_second_at_250_C": 11.8}, "other_reactions": [{"equation": "SiMe₃(NMe₂) → SiMe₃* + NMe₂*, with further changes of bonds", "doubts": ["Some of these results are doubtful; see the notes after them."], "notes_on_the_results": {"doubts": ["Bonds other than its own changed too, and the energies include that.", "Its reaction energy is that of a lower form of the product, to which no way was calculated."]}}]}}, "inhibitor_layers": {"O-covered Ru": {"form": "a layer of SiC₃H₉ and C₂H₆N from SiMe₃(NMe₂), held by Si–O bonds (SiMe₃(NMe₂) → SiC₃H₉* + C₂H₆N*)", "molecules_in_the_cell": 2, "molecules_per_nm2": 1.1, "height_Å": 3.8, "bonds_to_the_face_of_its_largest_fragment": {"Si–O": {"for_each_molecule": 1.0, "mean_Å": 1.68}}, "share_of_the_face_hidden_from_above": 0.61, "widest_opening_from_above_Å": 3.3, "widest_opening_with_one_missing_Å": 7.5, "energy_of_adding_the_first_eV": {"r²SCAN+rVV10": -2.33, "rev-vdW-DF2": -1.96, "optB88-vdW": -2.05, "spread": "0.37 eV (16%)"}, "loss_by_heat": {"equation": "C₃H₉Si* → CH₃* + C₂H₆Si*", "doubts": ["Only the scission of one of each molecule's Si–C bonds was searched. Its other bonds may part far sooner.", "Some of these results are doubtful; see the notes after them."], "reaction_energy_eV": {"r²SCAN+rVV10": 0.81, "rev-vdW-DF2": 0.87, "optB88-vdW": 1.05, "spread": "0.24 eV (30%)"}, "vibrations": "calculated and estimated", "log10_rate_of_crossing_its_top_per_molecule_per_second": {"r²SCAN+rVV10": [1.5, 3.6, 5.1], "rev-vdW-DF2": [0.9, 3.2, 4.7], "optB88-vdW": [-0.7, 1.9, 3.7], "spread": [2.2, 1.7, 1.4]}, "notes_on_the_results": {"doubts": ["By r²SCAN+rVV10 at 250 °C its product mostly falls back, so its rate of crossing is an upper limit on its decomposing by this path.", "In C₃H₉Si* → CH₃* + C₂H₆Si* nothing was followed to the gas. Its products lie where the path ended, which may be far above their lowest places. So the molecule may decompose nearly as fast as it crosses that top."]}}}, "HfO₂": {"height_Å": 3.5, "bonds_to_the_face": {"Si–O": {"for_each_molecule": 1.0, "mean_Å": 1.66}}, "share_of_the_face_hidden_from_above": 0.76, "widest_opening_from_above_Å": 3.5, "widest_opening_with_one_missing_Å": 5.1, "face's_protons_left_in_the_cell": {"O–H": 5}, "energy_of_adding_the_first_eV": {"r²SCAN+rVV10": -1.02, "rev-vdW-DF2": -0.89, "optB88-vdW": -1.01, "HSE06-D3(BJ)": -1.08, "ωB97M-V": -1.03, "spread": "0.19 eV (19%)"}, "loss_by_heat": {"equation": "C₃H₉OSi* + H* → C₃H₁₀OSi", "note": "In r²SCAN+rVV10 its top is crossed far faster than this, and the rate is set by the escape of what leaves.", "reaction_energy_with_the_by_product_adsorbed_eV": {"r²SCAN+rVV10": 0.79, "rev-vdW-DF2": 0.72, "optB88-vdW": 0.72, "HSE06-D3(BJ)": 0.78, "ωB97M-V": 0.82, "spread": "0.10 eV (13%)"}, "reaction_energy_with_the_by_product_in_the_gas_eV": {"r²SCAN+rVV10": 2.28, "rev-vdW-DF2": 2.02, "optB88-vdW": 2.25, "HSE06-D3(BJ)": 2.31, "ωB97M-V": 2.36, "spread": "0.34 eV (15%)"}, "vibrations": "calculated", "log10_rate_per_molecule_per_second": {"r²SCAN+rVV10": [-7.8, -2.8, 0.5], "rev-vdW-DF2": [-4.7, -0.3, 2.6], "optB88-vdW": [-7.4, 0.8], "HSE06-D3(BJ)": [-8.2, -3.1, 0.3], "ωB97M-V": [-8.7, -3.6, -0.1]}}, "loss_by_H₂O": {"equation": "C₃H₉OSi* + H₂O → C₃H₁₀OSi + OH*", "reaction_energy_with_the_by_product_in_the_gas_eV": {"r²SCAN+rVV10": 0.47, "rev-vdW-DF2": 0.45, "optB88-vdW": 0.6, "HSE06-D3(BJ)": 0.62, "ωB97M-V": 0.55, "spread": "0.17 eV (36%)"}, "vibrations": "calculated", "log10_rate_per_molecule_per_second": {"r²SCAN+rVV10": [0.6, 1.0, 1.1], "rev-vdW-DF2": [0.1, 0.3, 0.5], "optB88-vdW": [0.1, 0.5, 0.7], "HSE06-D3(BJ)": [-0.7, -0.3, 0.0], "ωB97M-V": [-0.4, 0.3, 0.5], "spread": [1.3, 1.3, 1.1]}}}}, "precursor_on_a_full_layer": {"O-covered Ru": {"note": "These take the layer as given, though r²SCAN+rVV10 doesn't show it to stay at 150 or 250 or 350 °C.", "cell": "1.76 nm², with 163 atoms in the slab and its layer, 2×2 k-points and a cutoff of 540 eV", "not_searched": ["The clean face's reaction Hf(NMe₂)₄ → Hf(NMe₂)₃* + NMe₂* wasn't searched here."], "whole_molecule": {"held_by": "no bond or hydrogen bond, going by distances", "shortest_distances_Å": {"its Hf to an inhibitor's H": 3.1}, "height_of_its_Hf_above_the_undisturbed_layer's_highest_heavy_atom_Å": 1.9, "bader_charge_of_the_bound_molecule_e": 0.01, "binding_energy_eV": {"r²SCAN+rVV10": -1.02, "optB88-vdW": -1.18}, "vibrations": "estimated", "desorption": {"log10_prefactor_per_second_at_250_C": 19.1, "log10_rate_constant_per_second": {"r²SCAN+rVV10": [8.2, 10.3, 11.7], "rev-vdW-DF2": [10.3, 12.0, "at once"], "optB88-vdW": [6.4, 8.9, 10.5], "spread": [3.9, 3.1, null]}}}, "fastest_reaction_by_r²SCAN+rVV10_at_250_C": {"equation": "Hf(NMe₂)₄ → C₈H₂₃HfN₄* + H*, by C–H scission, on the face's metal atoms", "doubts": ["Some of these results are doubtful; see the notes after them."], "sort": "scission of one of its C–H bonds on the face's metal atoms", "lengths_at_its_top_Å": {"C–H, parting": 1.65}, "reaction_energy_eV": {"r²SCAN+rVV10": -1.49, "rev-vdW-DF2": -0.95, "optB88-vdW": -1.15, "spread": "0.54 eV (36%)"}, "vibrations": "estimated", "log10_prefactor_per_second_at_250_C": 11.6, "notes_on_the_results": {"doubts": ["By r²SCAN+rVV10 at 250 °C its H could return within a second, so its rate holds only if that H is carried off.", "The search moved inhibitors by up to 2.4 Å across the face, and the energies include that. No barrier to those moves was calculated, so the layer may block more than this shows."]}}, "other_reactions": [{"equation": "O–[C₃H₉Si]* + Hf(NMe₂)₄ → O–Hf(NMe₂)₃* + [C₃H₉Si]NMe₂, where the inhibitor's group is in square brackets", "doubts": ["Some of these results are doubtful; see the notes after them."], "notes_on_the_results": {"doubts": ["Its saddle wasn't followed down to the reactants and the products."]}}]}, "HfO₂": {"note": "These take the layer as given, though r²SCAN+rVV10 doesn't show it to stay at 350 °C.", "cell": "1.19 nm², with 141 atoms in the slab and its layer, 1×1 k-points and a cutoff of 540 eV", "not_searched": ["The clean face's reaction Hf(NMe₂)₄ → Hf(NMe₂)₃* + NMe₂* wasn't searched here."], "whole_molecule": {"held_by": "no bond or hydrogen bond, going by distances", "shortest_distances_Å": {"its N to an inhibitor's H": 2.48}, "height_of_its_Hf_above_the_undisturbed_layer's_highest_heavy_atom_Å": 0.6, "bader_charge_of_the_bound_molecule_e": 0.01, "binding_energy_eV": {"r²SCAN+rVV10": -0.94, "rev-vdW-DF2": -0.76, "optB88-vdW": -1.22, "HSE06-D3(BJ)": -1.06, "ωB97M-V": -1.1, "spread": "0.46 eV (49%)"}, "vibrations": "estimated", "desorption": {"log10_prefactor_per_second_at_250_C": 19.1, "log10_rate_constant_per_second": {"r²SCAN+rVV10": [9.2, 11.1, 12.4], "rev-vdW-DF2": [11.4, 12.9, "at once"], "optB88-vdW": [5.9, 8.5, 10.1], "HSE06-D3(BJ)": [7.8, 10.0, 11.4], "ωB97M-V": [7.3, 9.6, 11.1], "spread": [5.5, 4.4, null]}}}, "fastest_reaction_by_r²SCAN+rVV10_at_250_C": {"equation": "Hf(NMe₂)₄ → HfC₈H₂₄N₄(H)*, with what it took from the face in brackets", "doubts": ["Some of these results are doubtful; see the notes after them."], "sort": "a reaction in which the face's O–H bond parts", "lengths_at_its_top_Å": {"O–H, parting": 1.2, "N–H, forming": 1.34}, "reaction_energy_eV": {"r²SCAN+rVV10": -0.79, "rev-vdW-DF2": -0.58, "optB88-vdW": -1.09, "HSE06-D3(BJ)": -0.82, "ωB97M-V": -0.91, "spread": "0.51 eV (65%)"}, "vibrations": "calculated and estimated", "log10_prefactor_per_second_at_250_C": 10.8, "notes_on_the_results": {"doubts": ["By r²SCAN+rVV10 at 250 °C its product mostly falls back, so its rate rests on the assumed further step, and would be higher if that is quicker.", "Its product has a HfC₈H₂₅N₄ with no bond to the face or the layer. Whether that would stay wasn't calculated."]}}, "other_reactions": [{"equation": "O–H* + Hf(NMe₂)₄ → O–Hf(NMe₂)₃* + HNMe₂", "doubts": ["Some of these results are doubtful; see the notes after them."], "notes_on_the_results": {"doubts": ["The search drew one of the face's own O atoms 2.1 Å up in the products, and the energies include that. No barrier to that was calculated.", "Other bonds changed too, or an inhibitor was pushed up, and the energies include that."]}}, {"equation": "O–[C₃H₉Si]* + Hf(NMe₂)₄ → O–Hf(NMe₂)₃* + [C₃H₉Si]NMe₂, where the inhibitor's group is in square brackets", "doubts": ["Some of these results are doubtful; see the notes after them."], "notes_on_the_results": {"doubts": ["Its saddle wasn't followed down to the reactants and the products.", "Other bonds changed too, or an inhibitor was pushed up, and the energies include that."]}}]}}, "precursor_on_a_layer_with_one_molecule_missing": {"O-covered Ru": {"note": "These take the layer as given, though r²SCAN+rVV10 doesn't show it to stay at 150 or 250 or 350 °C.", "cell": "1.76 nm², with 141 atoms in the slab and its layer, 2×2 k-points and a cutoff of 540 eV", "not_searched": ["No further reaction was searched, since in the learned potential the precursor reacts freely with the face itself."], "whole_molecule": {"held_by": "bonding of its Hf to the face's O, bonding of its Hf to the face's Ru and bonding of its N to the face's Ru", "shortest_distances_Å": {"its N to the face's Ru": 2.25, "its Hf to the face's Ru": 2.82, "its Hf to the face's O": 2.2}, "height_of_its_Hf_above_the_undisturbed_layer's_highest_heavy_atom_Å": -1.0, "bader_charge_of_the_bound_molecule_e": 0.32, "binding_energy_eV": {"r²SCAN+rVV10": -2.97, "rev-vdW-DF2": -2.37, "optB88-vdW": -2.65, "spread": "0.60 eV (20%)"}, "vibrations": "estimated", "desorption": {"log10_prefactor_per_second_at_250_C": 24.2, "log10_rate_constant_per_second": {"r²SCAN+rVV10": [-9.6, -3.1, 1.3], "rev-vdW-DF2": [-2.5, 2.7, 6.1], "optB88-vdW": [-5.8, 0.0, 3.9], "spread": [7.1, 5.8, 4.8]}}}, "fastest_reaction_by_r²SCAN+rVV10_at_250_C": {"equation": "Hf(NMe₂)₄ → C₈H₂₃HfN₄* + H*, by C–H scission, on the face's metal atoms", "doubts": ["Some of these results are doubtful; see the notes after them."], "sort": "scission of one of its C–H bonds on the face's metal atoms", "lengths_at_its_top_Å": {"C–H, parting": 1.33}, "reaction_energy_eV": {"r²SCAN+rVV10": -3.1, "rev-vdW-DF2": -2.47, "optB88-vdW": -2.65, "spread": "0.63 eV (20%)"}, "vibrations": "estimated", "log10_prefactor_per_second_at_250_C": 13.1, "notes_on_the_results": {"doubts": ["By r²SCAN+rVV10 at 250 °C its H could return within a second, so its rate holds only if that H is carried off."]}}}, "HfO₂": {"note": "These take the layer as given, though r²SCAN+rVV10 doesn't show it to stay at 350 °C.", "cell": "1.19 nm², with 129 atoms in the slab and its layer, 1×1 k-points and a cutoff of 540 eV", "not_searched": ["The clean face's reaction Hf(NMe₂)₄ → Hf(NMe₂)₃* + NMe₂* wasn't searched here."], "whole_molecule": {"held_by": "no bond or hydrogen bond, going by distances", "shortest_distances_Å": {"its H to the face's Hf": 2.69}, "height_of_its_Hf_above_the_undisturbed_layer's_highest_heavy_atom_Å": 0.2, "bader_charge_of_the_bound_molecule_e": 0.01, "binding_energy_eV": {"r²SCAN+rVV10": -1.04, "rev-vdW-DF2": -0.9, "optB88-vdW": -1.33, "HSE06-D3(BJ)": -1.25, "ωB97M-V": -1.15, "spread": "0.43 eV (41%)"}, "vibrations": "estimated", "desorption": {"log10_prefactor_per_second_at_250_C": 19.1, "log10_rate_constant_per_second": {"r²SCAN+rVV10": [8.1, 10.2, 11.6], "rev-vdW-DF2": [9.7, 11.5, 12.7], "optB88-vdW": [4.6, 7.4, 9.3], "HSE06-D3(BJ)": [5.6, 8.2, 9.9], "ωB97M-V": [6.8, 9.1, 10.7], "spread": [5.1, 4.1, 3.4]}}}, "other_reactions": [{"doubts": ["Its top is a structure with a sum of its reacting bonds' lengths held where, in DFT's own scan along that, the force on its spring changed sign.", "Some of these results are doubtful; see the notes after them."], "notes_on_the_results": {"doubts": ["Its top is a constrained structure, and no saddle.", "Other bonds changed too, or an inhibitor was pushed up, and the energies include that."]}}]}}, "comparison": {"about": "These are calculated steps on ideal slabs, and no forecast of whether or where a film grows, even where the methods agree. A rule that we built on such steps called 22 of 50 published cases of selective deposition rightly (44%), where always saying “no selectivity” gets 25. What follows comes from the same states as the rates above. The precursor's uptake is how often an empty site gains it for at least a second. Where the bound molecule stays that long, every collision is assumed to count, less any that a calculated saddle before that state turns back. Otherwise it's the collisions times the chance of its likeliest reaction that leaves its central atom there. It has a range where a product can fall back or carry that atom off, or where the whole molecule, if it ignored its neighbours, would fill most sites but leaves within a second, as the further step that uses that state up takes a second or no time. Where r²SCAN+rVV10 has a by-product leave within that second, its calculated exit is the further step, and gives no range. By our own criterion the inhibitor stays where a lone molecule takes the layer's form within 100 s at 100 Pa, and then can't return to the gas within a second. A form that loses an H to a metal, or an acidic one to a bare metallic nitride's N or a metal's adsorbed O (whose hop to the metal is assumed), stays instead unless it's over 0.2 eV uphill in free energy, with that H adsorbed or gone as H₂ at 0.1 Pa, and always where we lack the H's energy. The layer is then taken to be complete, unless heat removes one of its molecules, or takes one over the top of a scission on a metal (other than a β hydrogen's), within a second, which may only thin it, and the precursor then has no rate. Nor has it where a form that wouldn't last crosses such a top, or loses one of two fragments other than H, sooner than it returns to the gas. Otherwise, where no form stays the surface is taken to be clean, though a few molecules may still break there, and where only another form does, whose layer wasn't calculated, the precursor has no rate. A layer is full by our own cut-off on what a further molecule gains, and a missing molecule's site is as it was before the inhibitor came. Further bonds, cross-links and reactions of a molecule's leftover ligands are left out, and only a few sorts of loss were searched. A form that has given off a by-product is assumed not to return, though on a hydroxylated oxide it might, by taking a neighbouring OH's proton.", "the_inhibitor's_fate": {"O-covered Ru": {"note": "These leave out a possible way of decomposing, which wasn't searched.", "r²SCAN+rVV10": ["thins or decomposes", "thins or decomposes", "thins or decomposes"], "rev-vdW-DF2": ["thins or decomposes", "thins or decomposes", "thins or decomposes"], "optB88-vdW": ["stays", "thins or decomposes", "thins or decomposes"]}, "HfO₂": {"r²SCAN+rVV10": ["stays", "stays", "thins or decomposes"], "rev-vdW-DF2": ["stays", "stays", "thins or decomposes"], "optB88-vdW": ["stays", "stays", "thins or decomposes"], "HSE06-D3(BJ)": ["stays", "stays", "thins or decomposes"], "ωB97M-V": ["stays", "stays", "stays"]}}, "log10_of_the_precursor's_uptake_on_O-covered Ru_over_that_on_HfO₂": {"without the inhibitor": {"r²SCAN+rVV10": [0.0, 0.0, 0.0], "rev-vdW-DF2": [0.0, 0.0, 0.2], "optB88-vdW": [0.0, 0.0, 0.0], "spread": [0.0, 0.0, 0.2]}}, "at_250_C": {"the inhibitor": "By r²SCAN+rVV10, on O-covered Ru the inhibitor thins or decomposes, and on HfO₂ it stays. On O-covered Ru heat breaks up a better-held molecule of the layer in very roughly 10^-4 s (C₃H₉Si* → CH₃* + C₂H₆Si*, +0.8 eV), though its fragments may rejoin. What that leaves can differ from the calculated gap. On HfO₂ heat removes a better-held molecule of the layer in about 10^3 s (C₃H₉OSi* + H* → C₃H₁₀OSi, +2.3 eV). What that leaves can differ from the calculated gap. On HfO₂ H₂O removes a better-held molecule of the layer in about 10^-1 s (C₃H₉OSi* + H₂O → C₃H₁₀OSi + OH*, +0.5 eV). What that leaves can differ from the calculated gap. On HfO₂ one more molecule would still lower the free energy, by about 0.8 eV, so a real layer is probably denser, and may block better. The film's own surface is like HfO₂, so in this model further doses of the inhibitor would fare on the film as they do there.", "without the inhibitor": "By r²SCAN+rVV10, on O-covered Ru the precursor binds by 3.2 eV and stays, and is assumed to be taken up at every collision, which is an upper limit, as any barrier on its way in is left out. On HfO₂ the precursor is taken up by reacting (O–H* + Hf(NMe₂)₄ → O–Hf(NMe₂)₃* + HNMe₂), at about 10^4 s⁻¹. Its calculated uptake is within tenfold on the two by all 3 methods. It's over 1 s⁻¹ on both by all 3 methods."}}, "run_times": {"about": "Measured hours of all the calculations that this pair draws on, most of which other records share. A card is a GPU.", "programs": ["dft", "dft", "PET-MAD-S 1.6.0", "dft-python", "simple-dftd3 1.7"], "r²SCAN+rVV10": {"core_hours": 2500.99}, "rev-vdW-DF2": {"core_hours": 257.84}, "optB88-vdW": {"core_hours": 323.84}, "HSE06-D3(BJ)": {"core_hours": 12.44, "card_hours": 0.41}, "ωB97M-V": {"core_hours": 35.39, "card_hours": 0.89}, "searches, and other runs": {"core_hours": 801.1, "card_hours": 0.34}}}